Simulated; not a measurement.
{"subject": "Diffusion of one Al adatom on bare TiC(100)", "series": ["Adatoms on bare TiC(100), in which the adatom changes", "Al adatoms on bare faces of compounds and semiconductors, in which the substrate changes"], "substrate": "The cell has Ti₃₆C₃₆ and one adatom, in 9.17 × 9.17 Å at 90°, and is 22.0 Å high. The slab was cut from the bulk crystal, with 4 atomic layers. The lowest 2 are held at the bulk's places. Its lattice constants are r²SCAN+rVV10's. The clean slab was relaxed in each semilocal method, also from one random shake, which found nothing lower by over 0.02 eV.", "method": {"r²SCAN+rVV10": "Plane-wave PAW in the DFT code, with a cutoff of 450 eV (the middle of a smooth one), 4 × 4 k-points shifted off Γ, Gaussian smearing of 0.15 eV extrapolated to zero, and a dipole correction. Sites and saddles were run without spin, unless a test of each found a lower magnetic state. Each site and saddle is converged to 0.03 eV/Å on DFT's own forces, and each saddle's DFT curvature along its path is negative or nearly zero, unless a doubt says otherwise. Forces had an SCF tolerance of 1e-6 eV an atom, which is looser than the default. Each energy had the default, and the program's search for lower electronic states.", "rev-vdW-DF2": "Converged in the same way in the same cell, with a cutoff of 420 eV. Its points began at r²SCAN+rVV10's, and it had no search of its own for other sites or paths.", "RPBE": "Converged in the same way in the same cell, with a cutoff of 420 eV. Its points began at r²SCAN+rVV10's, and it had no search of its own for other sites or paths.", "search": "The learned potential PET-MAD-S v1.6.0, corrected to this case's 11 r²SCAN+rVV10 points, proposed the structures. From 6 unlike places it found 1 site and traced 1 path between sites. Exchange with the surface's atoms isn't covered. Every energy here is DFT's, but which sites a saddle joins, and the stability of each point in other directions, rest on that corrected potential.", "left_out": "The energies have no zero-point or thermal part, and no spin–orbit coupling. The cell is neutral, and the surface has no defects but those named."}, "known_errors": ["Against 87 measured barriers on flat faces, mostly of metals, r²SCAN+rVV10's median error is 26% (0.08 eV), more often too high than too low, which misses our mark of 20%. Between cases that share an adatom or a substrate and differ by over 0.1 eV, it has the right order in 169 of 186 pairs, with a mean error of 47% of the mean difference. The measurements have errors too, and those of different laboratories sometimes differ severalfold. Only 9 of them aren't on metals (Ge(001), Si(001), TiO2(110), graphene), and there the median error is 31% (0.09 eV), or 26% in PBEsol.", "Against 26 measured adsorption energies of metal atoms, nearly all on metals, r²SCAN+rVV10's median error is 26% (0.53 eV; always guessing the measured median gives 15%), and it binds too strongly in 21. That misses our mark of 10%.", "A harder search from other starts, begun on another potential, was made for 19 random cases of this sort (4 slower ones, on the less symmetric faces above all, had not ended, and may do worse). It changed 1 of 18 barriers by over 0.03 eV (+0.12 eV), and 3 more had a value in only one of the searches. Rearranged structures are only met by chance, and it met one over 0.1 eV below the usual search's lowest in 4 of those cases. In one its lowest site was 0.1 eV (3%) lower.", "Thicker or wider slabs of this sort weren't tried with an adatom."], "meanings": "An adsorption energy is from the clean slab and the free atom, and is negative where the atom binds. A barrier for hopping is the highest saddle on the lowest route that was found from the adatom's lowest site to a copy of it, less that site's energy. A structure counts as rearranged, and not as a site, if an atom of the slab has left its place, or if the adatom lies over 2 Å below where it would touch the slab from above (by covalent radii).", "energies_eV": {"barrier for hopping, in the easiest direction": {"r²SCAN+rVV10": 0.527, "rev-vdW-DF2": 0.445, "RPBE": 0.414}, "adsorption energy": {"r²SCAN+rVV10": -2.902, "rev-vdW-DF2": -2.8, "RPBE": -2.33}}, "agreement_between_methods": ["The barrier for hopping spans 0.113 eV among these 3 methods, or 24% of their mean size.", "The adsorption energy spans 0.572 eV among these 3 methods, or 21% of their mean size.", "They agree on the sign of each energy that more than one of them gives."], "rates_per_second": {"about": "At 25, 100, 250 and 400 °C, for crossing one copy of that saddle from the site that its barrier counts from, by transition-state theory with no tunnelling or recrossing. Every method takes r²SCAN+rVV10's prefactors, which treat the adatom alone, on a held slab, as a quantum harmonic oscillator. The prefactors haven't been checked against measurements, and an error of 0.1 eV in a barrier changes a rate 49-fold at 25 °C and 5.6-fold at 400 °C.", "hopping, in the easiest direction": {"prefactor": "2.4e12, 2.4e12, 2.3e12, 2.3e12 (from vibrations of 2.6, 2.6 and 9.6 THz at the site, and 4.3 and 6.5 THz across the saddle)", "r²SCAN+rVV10": "3.0e3, 1.8e5, 1.9e7, 2.6e8", "rev-vdW-DF2": "7.2e4, 2.3e6, 1.2e8, 1.1e9", "RPBE": "2.4e5, 6.0e6, 2.4e8, 1.8e9", "fastest_over_slowest": "81, 34, 12, 7"}}, "routes_in_r²SCAN+rVV10": {"barrier for hopping, in the easiest direction": "Routes of this height span the whole plane. On the corrected potential one of them has 1 move, of 3.1 Å, and advances by (3.1, 0.0) Å."}, "sites_and_saddles_in_r²SCAN+rVV10": {"lowest site": {"nearest_neighbours_A": "1 C at 1.98, 4 Ti at 3.10", "height_over_the_clean_slab's_outermost_atom_A": 2.09, "most_displaced_atom_of_the_slab": "C, by 0.11 Å", "adatom's_Bader_charge_e": 0.75, "adatom's_Hirshfeld_moment_muB": 0.0, "change_in_the_work_function_eV": 0.15, "atoms_around_the_adatom_A": "Al 0.00 0.00 0.00; C 0.00 0.00 -1.98; Ti -1.55 -1.55 -2.20; Ti -1.55 1.55 -2.20; Ti 1.55 -1.55 -2.20; Ti 1.55 1.55 -2.20; C -3.07 0.00 -2.10; C 0.00 -3.07 -2.10; C 0.00 3.07 -2.10; C 3.07 0.00 -2.10"}, "saddle of the hop": {"energy_over_the_lowest_site_eV": 0.527, "nearest_neighbours_A": "2 C at 2.41, 2 Ti at 2.70", "height_over_the_clean_slab's_outermost_atom_A": 2.04, "most_displaced_atom_of_the_slab": "C, by 0.15 Å", "adatom's_Bader_charge_e": 0.73, "adatom's_Hirshfeld_moment_muB": 0.0, "change_in_the_work_function_eV": 0.07, "adatom's_rough_share_of_the_motion_along_the_path": 0.93, "atoms_around_the_adatom_A": "Al 0.00 0.00 0.00; C -1.50 0.00 -1.89; C 1.50 0.00 -1.89; Ti 0.00 -1.59 -2.19; Ti 0.00 1.59 -2.19; C 1.53 -3.07 -2.06; C -1.53 -3.07 -2.06; C -1.53 3.07 -2.05; C 1.53 3.07 -2.05; Ti -3.05 -1.53 -2.12; Ti 3.05 -1.53 -2.12; Ti 3.05 1.53 -2.12; Ti -3.05 1.53 -2.12"}}, "clean_surface": {"work_function_eV": {"r²SCAN+rVV10": 4.51, "rev-vdW-DF2": 4.66, "RPBE": 4.27}, "top_layer's_d_band_centre_from_the_Fermi_level_eV": {"r²SCAN+rVV10": {"Ti": 1.91}}}, "free_atom": {"moment_muB": {"r²SCAN+rVV10": 1.0, "rev-vdW-DF2": 1.0, "RPBE": 1.0}}, "run_times": ["r²SCAN+rVV10 relaxation of a clean slab (72 atoms): 227 s on 16 vCPUs (AMD EPYC).", "search for sites and paths on the learned potential PET-MAD-S v1.6.0 (73 atoms): 48 s on 8 vCPUs (Intel Xeon).", "r²SCAN+rVV10 single points that steer the search in the DFT code, 2 runs (73 atoms): 10 to 14 s each on one H100.", "search for sites and paths on the learned potential PET-MAD-S v1.6.0, corrected to the DFT points so far, 2 runs (73 atoms): 106 to 194 s each on 8 vCPUs (AMD EPYC, Intel Xeon).", "r²SCAN+rVV10 points that settle a minimum, and its search for lower states, in the DFT code (73 atoms): 40 s on one H100.", "r²SCAN+rVV10 points that settle a saddle, and its search for lower states, in the DFT code (73 atoms): 52 s on one H100.", "r²SCAN+rVV10 single point of a clean slab, with the search for lower states, in the DFT code (72 atoms): 916 s on 16 vCPUs (Intel Xeon).", "r²SCAN+rVV10 states of a free atom in the DFT code (1 atoms): 222 s on 8 vCPUs (AMD EPYC).", "r²SCAN+rVV10 single points for the adatom's vibrations in the DFT code, 2 runs (73 atoms): 21 to 22 s each on one H100.", "rev-vdW-DF2 relaxation of a clean slab, 2 runs (72 atoms): 14 to 147 s each on 16 vCPUs (AMD EPYC).", "rev-vdW-DF2 single point of a clean slab, with the search for lower states, in the DFT code (72 atoms): 226 s on 16 vCPUs (Intel Xeon).", "rev-vdW-DF2 states of a free atom in the DFT code (1 atoms): 147 s on 8 vCPUs (AMD EPYC).", "rev-vdW-DF2 points that settle a minimum, and its search for lower states, in the DFT code (73 atoms): 32 s on one H100.", "rev-vdW-DF2 points that settle a saddle, and its search for lower states, in the DFT code (73 atoms): 48 s on one H100.", "RPBE relaxation of a clean slab, 2 runs (72 atoms): 15 to 129 s each on 16 vCPUs (AMD EPYC).", "RPBE single point of a clean slab, with the search for lower states, in the DFT code (72 atoms): 181 s on 16 vCPUs (Intel Xeon).", "RPBE states of a free atom in the DFT code (1 atoms): 41 s on 8 vCPUs (AMD EPYC).", "RPBE points that settle a minimum, and its search for lower states, in the DFT code (73 atoms): 34 s on one H100.", "RPBE points that settle a saddle, and its search for lower states, in the DFT code (73 atoms): 33 s on one H100."]}